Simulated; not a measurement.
{"formula": "Ca2NiIr3Ga4", "space_group": "P-4m2", "property": "Mössbauer parameters", "of": {"nucleus": "193Ir"}, "method": {"name": "r²SCAN", "program": "dft", "known_error": "These runs use's own PAW data, which differ from the ground state's."}, "notes": ["Spin–orbit coupling is left out, which can move the gradients at and beside Ir. In our tests it moved some heavy elements' by next to nothing, and Bi's in Bi₂Se₃ by over half."], "values": {"sites": {"Ir1": {"isomer_shift_mm_per_s": 0.27, "quadrupole_splitting_mm_per_s": 2.29, "Vzz_1e21_V_per_m2": 14.8, "asymmetry": 0, "Vzz_axis": "along c"}, "Ir2": {"isomer_shift_mm_per_s": 1.19, "quadrupole_splitting_mm_per_s": -2.09, "Vzz_1e21_V_per_m2": -13.5, "asymmetry": 0.02, "Vzz_axis": "along c (towards a neighbouring Ga)"}}, "mean_isomer_shift_mm_per_s": 0.88}, "structure": {"cell": {"a": 4.126, "c": 10.403}, "sites": [["Ca", "2g", 0, 0.5, 0.2458], ["Ni", "1a", 0, 0, 0], ["Ir", "1b", 0.5, 0.5, 0], ["Ir", "2g", 0, 0.5, 0.6365], ["Ga", "1c", 0.5, 0.5, 0.5], ["Ga", "1d", 0, 0, 0.5], ["Ga", "2g", 0, 0.5, 0.8746]], "relaxed_in": "r²SCAN", "starting_structure": "a calculated one from the Alexandria database"}, "ground_state": {"method": "r²SCAN", "program": "dft", "energy_above_hull_meV_per_atom": 3, "magnetic_order": "none"}, "notes_on_the_results": {"notes": ["The parameters are for atoms at rest. Velocities are for the γ ray of 73 keV. The splitting has the sign of eQVzz, for the ground level's tabulated quadrupole moment Q of +751 mb (Stone, IAEA, INDC(NDS)-0833, 2021). A site's number counts its element's sites in the structure's order.", "By Löwdin's projections in the DFT code, Ir1's d orbitals hold 8.18 electrons, and dxy + dx²−y² − (dxz + dyz)/2 − dz² is −0.13, with z along the axis of Vzz; Ir2's d orbitals hold 8.25 electrons, and dxy + dx²−y² − (dxz + dyz)/2 − dz² is +0.08, with z along the axis of Vzz. These counts move charge from anions to cations, so they compare only between sites with like neighbours, and to about 0.03 electron. A positive imbalance makes Vzz more positive, but uneven p orbitals, which aren't counted, often outweigh it.", "The isomer shift is against Ir metal, from the density at the nucleus by a straight line that is fitted to the measured shifts of 7 sites. So few sites make the known error itself unsure, and five of them are complex ions, which we calculated in salts of our own choice."]}, "run_times": {"this_property": ["r²SCAN single point with electric field gradients (10 atoms, 2,250 k-points): 2.9 min on 4 vCPUs (Intel Xeon).", "r²SCAN single point with electric field gradients on a coarser k-mesh as a check (10 atoms, 1,014 k-points): 92 s on 4 vCPUs (Intel Xeon).", "r²SCAN single point (10 atoms, 486 k-points): 44 s on 4 vCPUs (AMD EPYC).", "Together these used 21 vCPU-minutes."]}}